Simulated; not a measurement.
{"formula": "CaMnO3", "space_group": "R-3", "property": "magnetic ground state among collinear orders", "method": {"name": "r²SCAN+U (U = 1.7 eV on Mn)", "program": "dft", "known_error": "On oxides and halides with a U in our tests, it told rightly whether a magnet has a net moment or is an antiferromagnet in 158 of 184, missed measured ordered moments by 0.3 μB on average, and gave an order to 10 of 11 that really have none. Its competing phases and elements may have used any of our builds. Put on one zero, their energies agreed within 0.13 meV per atom in nine of ten, but about one magnetic run in fifty ended in another state."}, "notes": ["The moments are spins alone, and a site's is that within a sphere whose radius is about 0.4 of its atom's shortest bond.", "In our tests on oxides, the gap in r²SCAN with a U missed measured ones by 0.5 eV on average, and was about as often too wide as too narrow."], "caution": "Some of these results are doubtful; see the notes after them.", "values": {"magnetic_order": "antiferromagnetic", "kind_of_order_is_decided_in_this_method": true, "net_moment_μB_per_formula_unit": 0.0, "site_moments_μB": {"Mn": [2.64, -2.64]}, "list_of_orders": [{"order": "the ground state's order (spins opposed in all of the Mn–Mn pairs at 2.98 Å and all at 4.87 Å)", "energy_meV_per_magnetic_atom": -21}, {"order": "spins opposed in all of the Mn–Mn pairs at 2.98 Å and none at 4.87 Å", "energy_meV_per_magnetic_atom": -21}, {"order": "spins opposed in 2/3 of the Mn–Mn pairs at 2.98 Å and none at 4.87 Å", "energy_meV_per_magnetic_atom": -11.7}, {"order": "spins opposed in 2/3 of the Mn–Mn pairs at 2.98 Å and all at 4.87 Å", "energy_meV_per_magnetic_atom": -11.5}, {"order": "parallel spins", "energy_meV_per_magnetic_atom": 0}]}, "structure": {"cell": {"a": 5.159, "c": 15.006}, "sites": [["Ca", "6c", 0, 0, 0.1341], ["Mn", "6c", 0, 0, 0.3381], ["O", "18f", 0.0115, 0.3972, 0.9286]], "relaxed_in": "r²SCAN+U (U = 1.7 eV on Mn)", "starting_structure": "a calculated one from the Open Quantum Materials Database"}, "ground_state": {"method": "r²SCAN+U", "program": "dft", "energy_above_hull_meV_per_atom": 52}, "notes_on_the_results": {"notes": ["By their coarse meshes of k-points, the list's energies can be several meV off.", "Another structure of this formula, one from the Materials Project in space group Pnma, lies 40 meV per atom below the crystal.", "Spins are opposed in all of the Mn–Mn pairs at 2.98 Å. The spins form alternating (101) layers, 1.4 to 2.9 Å apart.", "This is the lowest state found from nine collinear starts. The list's distances and energies, per Mn, are from rougher runs with fewer k-points, on the structure relaxed from parallel spins. With the two compared states relaxed and with the full k-points, this state lies 22 meV per Mn below parallel spins. The list leaves out further states, from −5.1 up."]}}